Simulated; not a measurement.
{"material": "amorphous SiO₂/largely crystalline HfO₂ with an oxide layer of 75% Be and 25% Y", "family": "dipole layers between amorphous silica and largely crystalline hafnia", "design": {"dopant": "Be", "codopant": "Y", "share": 25}, "added_cations_1e14_per_cm2": {"Be": 5.44, "Y": 1.81}, "method": "Learned potentials made this structure. NEP89 quenched the two films, and PET-MAD relaxed them, and then, with every mass set to 25 u, melted the middle of the stack at 5000 K, held it at 3200 K for 4.5 ps, cooled it to 1400 K in 9 ps and then to 100 K, and relaxed it. r²SCAN at 500 eV (PAW, Γ point, dipole correction) then relaxed it for up to 12 steps, towards 0.12 eV/Å. Atoms tagged 0 stayed where the potentials put them, and those tagged 2 moved as one body. The undoped stacks' and crystalline oxides' values were calculated beforehand in the DFT code, with the same PAW files. A threshold shift is the vacuum step of a blank, which is the same stack with a layer of HfO₂, less this stack's.", "check_against_measurements": "This method missed its check: for six elements, differences between mean shifts were 0.32 V off, where 0.25 was allowed and predicting no change gives 0.44. That supports a large change's direction, and not its size. The other quantities are unchecked. No measured shift was compared for Be. Measured with Y alone, in other stacks: −0.14 V for 0.1 nm of its oxide, and −0.22 V for 0.7 nm (Zheng et al., IEEE Transactions on Electron Devices, 2022).", "limits": "There is no silicon channel, gate metal or fixed charge, and the layer was put at the interface by hand. The potentials have no explicit long-range electrostatics. PET-MAD's energies favour large dipoles more than r²SCAN's do, so it probably exaggerates differences between layers. The slab's free faces can set its gap. The melt's height is fixed by an assumed volume for each oxide, which the added thickness mostly repeats.", "note": "This is one small glass. Its step scatters from glass to glass by 0.6 to 1.2 V, depending on the layer, so only the mean of many is a prediction. A state's shares are as the DFT code divides it among the atoms, and another division would give other shares.", "zero_of_the_shifts": "The blank only adds HfO₂ to HfO₂, which should shift nothing, yet its vacuum step lies 0.26 ± 0.05 V from that of the stack with no layer, for an unknown cause. So the zero of these shifts is unsure by about that much, and those from the blank were mostly more negative than the measured ones. This layer's mean shift is negative from the blank and positive from the stack with no layer, so the calculation doesn't show which way it moves a threshold.", "threshold_shift_of_all_cells_V": {"mean": -0.084, "standard_error": 0.073, "cells": 128, "mean_from_the_stack_with_no_layer": 0.18}, "r2SCAN": {"vacuum_step_hafnia_less_silica_eV": -2.117, "slab_gap_eV": 4.44, "highest_filled_state_shares": {"Si": 0.03, "O": 0.94, "Hf": 0.0, "Be": 0.02, "Y": 0.0}, "lowest_empty_state_shares": {"Si": 0.0, "O": 0.4, "Hf": 0.6, "Be": 0.0, "Y": 0.0}, "threshold_shift_V": 0.284, "largest_force_left_eV_per_angstrom": 0.098, "dopants": {"Be": {"effective_coordination_number": 3.12, "oxygen_bond_angstrom": 1.558, "share_of_its_oxygens_on_Si": 0.63, "share_of_its_oxygens_on_Hf": 0.42}, "Y": {"effective_coordination_number": 6.58, "oxygen_bond_angstrom": 2.361, "share_of_its_oxygens_on_Si": 0.71, "share_of_its_oxygens_on_Hf": 0.43}}, "Si_O_Si_bridges": 39, "oxygens_on_one_Si": 18, "O_O_bonds": 0}, "structure_from_the_learned_potentials": {"cell_angstrom": [10.5, 10.5, 28.0], "elements": "Si O O O O Si O Si O O O O O O O O Si O O O O Si Si O Si Si Si Si O O O O O O O O O Si O O O Si Si O O O Si O Si Si Si Si O O Si O O O O O O O Si Si O O Si Si O Si O O Hf O O O Hf O O Hf O Hf Hf Hf O O O Hf Hf Hf O O O O O O O O O O O Hf O Hf Hf O O O Hf Hf O Hf O Hf O O O O O Hf Hf O O O O O Hf O O O O Hf Hf O Hf O O O O O O O Hf Hf Be O Be Be O Be O Y O O O O Y O Be O Be", "tags": "11111001100110100000000001110111011111111100100110011011011010110000000121211111112121121212121212212222112111111121222221222111221221112222122211111111111111111", "positions_angstrom": [[1.723, 2.931, 11.904], [6.76, 5.436, 9.273], [4.287, 1.013, 12.988], [2.936, 6.936, 11.843], [4.19, 0.031, 10.382], [8.188, 0.898, 6.749], [1.486, 5.811, 5.1], [3.443, 0.552, 11.69], [0.564, 6.439, 12.124], [5.612, 6.841, 7.097], [10.018, 4.666, 8.36], [8.36, 3.257, 9.979], [4.545, 2.903, 15.388], [2.063, 1.444, 7.72], [8.896, 9.082, 10.132], [3.98, 1.221, 5.772], [5.26, 0.381, 6.342], [0.76, 6.857, 7.416], [5.217, 0.581, 7.943], [10.128, 4.132, 5.853], [8.543, 2.496, 7.076], [6.962, 6.324, 7.895], [1.515, 7.2, 6.01], [6.756, 0.891, 5.937], [4.861, 9.972, 9.051], [1.844, 5.901, 11.257], [9.592, 2.289, 10.376], [7.67, 9.204, 13.937], [9.312, 0.175, 5.775], [6.633, 3.941, 14.275], [0.116, 9.728, 15.564], [2.261, 4.424, 11.754], [3.102, 7.544, 6.223], [1.868, 2.448, 13.472], [2.428, 9.894, 12.29], [2.64, 1.874, 11.129], [6.275, 9.394, 9.633], [5.911, 3.648, 15.739], [1.374, 10.346, 9.941], [10.372, 1.789, 9.054], [8.808, 5.63, 10.99], [8.231, 6.354, 14.109], [1.259, 4.335, 5.814], [4.125, 8.691, 8.358], [1.569, 5.833, 9.676], [7.865, 5.227, 7.03], [2.407, 1.551, 6.09], [8.141, 10.358, 14.944], [9.521, 0.458, 15.507], [0.943, 5.465, 8.237], [9.067, 4.085, 7.109], [7.739, 9.15, 9.019], [7.823, 9.647, 12.42], [0.387, 9.993, 7.639], [9.09, 9.921, 11.478], [3.404, 9.96, 15.379], [1.448, 0.438, 5.394], [9.066, 1.008, 11.201], [3.518, 7.269, 14.258], [7.754, 7.709, 8.328], [0.174, 2.997, 11.402], [8.077, 10.421, 8.094], [7.659, 4.683, 10.43], [6.122, 4.862, 12.986], [0.643, 8.482, 5.457], [5.111, 9.277, 6.018], [0.287, 9.986, 6.016], [4.492, 8.036, 6.901], [2.027, 2.975, 5.356], [0.948, 0.635, 8.641], [1.867, 4.512, 7.317], [6.625, 4.214, 11.608], [8.322, 9.843, 21.361], [8.156, 4.501, 17.649], [4.442, 9.836, 22.847], [3.335, 2.89, 19.218], [9.81, 1.154, 18.803], [5.825, 9.922, 18.737], [5.855, 2.942, 18.696], [1.98, 6.547, 17.356], [5.86, 6.306, 18.929], [4.842, 8.134, 18.754], [0.488, 1.082, 22.458], [2.391, 9.974, 17.335], [7.207, 1.094, 21.078], [8.542, 6.437, 19.222], [9.327, 5.261, 13.619], [5.739, 1.089, 22.472], [7.338, 6.419, 17.444], [3.079, 6.327, 21.367], [9.224, 1.189, 16.907], [1.633, 9.829, 22.886], [6.891, 6.3, 13.214], [4.442, 6.331, 22.849], [3.317, 6.423, 19.155], [1.634, 6.326, 22.886], [3.321, 9.791, 19.15], [6.887, 6.343, 22.9], [1.637, 2.828, 22.885], [7.06, 2.714, 16.42], [4.492, 4.587, 20.884], [0.49, 8.08, 22.463], [4.488, 1.084, 20.886], [0.489, 4.579, 22.462], [1.912, 2.784, 17.643], [1.162, 0.787, 18.136], [4.445, 2.839, 22.841], [7.961, 5.827, 15.594], [3.489, 1.439, 14.753], [9.863, 8.019, 18.814], [3.662, 1.199, 17.253], [4.868, 1.147, 18.849], [2.871, 4.662, 17.319], [9.847, 4.503, 18.748], [9.735, 1.094, 20.874], [5.973, 7.854, 16.882], [9.739, 8.088, 20.879], [4.492, 8.079, 20.889], [9.692, 9.843, 22.832], [5.738, 4.589, 22.474], [8.325, 6.343, 21.367], [3.466, 8.05, 17.131], [7.21, 8.091, 21.081], [6.888, 2.84, 22.894], [6.884, 9.84, 22.891], [9.027, 7.799, 17.014], [4.54, 4.674, 18.651], [8.994, 9.828, 19.214], [1.961, 1.079, 21.07], [9.693, 6.337, 22.84], [8.461, 2.684, 19.182], [8.323, 2.844, 21.363], [3.078, 9.83, 21.369], [0.208, 3.955, 16.871], [4.676, 8.37, 15.376], [0.532, 6.152, 18.648], [9.736, 4.591, 20.878], [1.965, 8.078, 21.077], [7.209, 4.596, 21.083], [1.961, 4.579, 21.072], [0.555, 2.928, 19.147], [9.695, 2.839, 22.834], [5.74, 8.086, 22.476], [3.077, 2.831, 21.364], [10.28, 8.21, 16.058], [5.623, 4.912, 16.757], [9.734, 5.642, 12.139], [1.218, 9.89, 11.323], [10.493, 9.43, 12.154], [3.821, 6.388, 13.0], [9.898, 1.776, 14.554], [1.472, 8.046, 13.505], [0.962, 7.214, 15.63], [4.578, 5.115, 13.081], [8.711, 7.913, 14.148], [1.745, 1.816, 15.775], [8.931, 3.72, 15.563], [6.136, 8.889, 14.217], [7.306, 3.119, 18.039], [1.07, 8.516, 17.924], [0.872, 2.102, 14.563]]}, "structure_after_r2SCAN": {"cell_angstrom": [10.5, 10.5, 28.0], "elements": "Si O O O O Si O Si O O O O O O O O Si O O O O Si Si O Si Si Si Si O O O O O O O O O Si O O O Si Si O O O Si O Si Si Si Si O O Si O O O O O O O Si Si O O Si Si O Si O O Hf O O O Hf O O Hf O Hf Hf Hf O O O Hf Hf Hf O O O O O O O O O O O Hf O Hf Hf O O O Hf Hf O Hf O Hf O O O O O Hf Hf O O O O O Hf O O O O Hf Hf O Hf O O O O O O O Hf Hf Be O Be Be O Be O Y O O O O Y O Be O Be", "tags": "11111001100110100000000001110111011111111100100110011011011010110000000121211111112121121212121212212222112111111121222221222111221221112222122211111111111111111", "positions_angstrom": [[1.656, 3.032, 11.791], [6.726, 5.464, 9.274], [4.134, 1.223, 12.997], [2.797, 7.099, 11.835], [4.181, 0.07, 10.39], [8.188, 0.898, 6.749], [1.486, 5.811, 5.1], [3.39, 0.656, 11.662], [0.486, 6.458, 12.151], [5.612, 6.841, 7.097], [10.018, 4.666, 8.36], [8.267, 3.282, 9.964], [4.268, 3.313, 15.283], [2.063, 1.444, 7.72], [8.841, 9.115, 10.18], [3.98, 1.221, 5.772], [5.26, 0.381, 6.342], [0.76, 6.857, 7.416], [5.217, 0.581, 7.943], [10.128, 4.132, 5.853], [8.543, 2.496, 7.076], [6.962, 6.324, 7.895], [1.515, 7.2, 6.01], [6.756, 0.891, 5.937], [4.861, 9.972, 9.051], [1.779, 5.976, 11.266], [9.555, 2.358, 10.299], [7.482, 9.507, 13.947], [9.312, 0.175, 5.775], [6.468, 4.287, 14.312], [-0.162, 10.179, 15.679], [2.258, 4.512, 11.761], [3.102, 7.544, 6.223], [1.654, 2.525, 13.359], [2.364, 10.016, 12.289], [2.578, 1.958, 11.044], [6.264, 9.392, 9.638], [5.614, 4.047, 15.726], [1.348, 10.356, 9.947], [10.347, 1.794, 9.009], [8.763, 5.623, 11.022], [8.076, 6.678, 14.126], [1.259, 4.335, 5.814], [4.125, 8.691, 8.358], [1.537, 5.859, 9.683], [7.865, 5.227, 7.03], [2.407, 1.551, 6.09], [7.884, 10.715, 14.93], [9.233, 0.876, 15.518], [0.943, 5.465, 8.237], [9.067, 4.085, 7.109], [7.727, 9.152, 9.019], [7.721, 9.864, 12.416], [0.387, 9.993, 7.639], [9.02, 10.022, 11.483], [3.127, 10.362, 15.37], [1.448, 0.438, 5.394], [9.086, 1.095, 11.18], [3.379, 7.578, 14.254], [7.754, 7.709, 8.328], [0.134, 3.153, 11.252], [8.077, 10.421, 8.094], [7.598, 4.715, 10.445], [6.04, 5.142, 12.946], [0.643, 8.482, 5.457], [5.111, 9.277, 6.018], [0.287, 9.986, 6.016], [4.492, 8.036, 6.901], [2.027, 2.975, 5.356], [0.948, 0.635, 8.641], [1.867, 4.512, 7.317], [6.537, 4.348, 11.641], [7.988, 10.311, 21.356], [7.818, 4.936, 17.678], [4.107, 10.304, 22.842], [2.993, 3.332, 19.21], [9.486, 1.612, 18.788], [5.497, 10.381, 18.74], [5.515, 3.41, 18.732], [1.672, 7.002, 17.4], [5.526, 6.748, 18.904], [4.523, 8.591, 18.752], [0.153, 1.55, 22.453], [2.058, 10.412, 17.31], [6.873, 1.562, 21.073], [8.205, 6.92, 19.215], [9.188, 5.562, 13.726], [5.404, 1.557, 22.466], [7.037, 6.86, 17.424], [2.745, 6.795, 21.362], [8.897, 1.695, 16.87], [1.298, 10.297, 22.88], [6.85, 6.574, 13.085], [4.107, 6.799, 22.844], [2.982, 6.895, 19.163], [1.3, 6.794, 22.881], [2.995, 10.267, 19.142], [6.552, 6.811, 22.894], [1.302, 3.296, 22.88], [6.711, 3.114, 16.487], [4.157, 5.054, 20.879], [0.155, 8.548, 22.457], [4.153, 1.552, 20.881], [0.154, 5.047, 22.456], [1.584, 3.24, 17.62], [0.827, 1.243, 18.085], [4.11, 3.306, 22.836], [7.666, 6.215, 15.596], [3.236, 1.809, 14.69], [9.549, 8.48, 18.799], [3.352, 1.628, 17.228], [4.524, 1.595, 18.839], [2.564, 5.116, 17.333], [9.524, 4.954, 18.747], [9.4, 1.562, 20.869], [5.684, 8.312, 16.893], [9.404, 8.556, 20.874], [4.157, 8.547, 20.884], [9.357, 10.311, 22.827], [5.404, 5.057, 22.468], [7.99, 6.81, 21.362], [3.179, 8.485, 17.115], [6.875, 8.559, 21.076], [6.553, 3.308, 22.888], [6.55, 10.308, 22.886], [8.745, 8.221, 16.992], [4.226, 5.119, 18.641], [8.677, 10.291, 19.199], [1.626, 1.547, 21.065], [9.359, 6.805, 22.835], [8.125, 3.124, 19.189], [7.988, 3.311, 21.358], [2.743, 10.298, 21.363], [-0.107, 4.407, 16.896], [4.417, 8.793, 15.37], [0.198, 6.598, 18.659], [9.402, 5.059, 20.873], [1.631, 8.546, 21.072], [6.875, 5.064, 21.078], [1.627, 5.047, 21.067], [0.225, 3.37, 19.148], [9.361, 3.307, 22.829], [5.406, 8.554, 22.471], [2.743, 3.299, 21.358], [9.946, 8.619, 15.965], [5.292, 5.324, 16.719], [9.622, 5.749, 12.212], [1.154, 9.983, 11.342], [10.416, 9.524, 12.18], [3.734, 6.705, 12.997], [9.641, 2.146, 14.524], [1.323, 8.17, 13.454], [0.695, 7.655, 15.625], [4.51, 5.454, 13.043], [8.561, 8.244, 14.222], [1.489, 2.325, 15.727], [8.625, 4.035, 15.604], [5.954, 9.138, 14.211], [6.967, 3.565, 18.068], [0.811, 8.942, 18.005], [0.624, 2.419, 14.485]]}, "run_times": ["melt and quench of 2 cells with the learned potential PET-MAD, 64 runs (161 atoms): 2,073 to 7,025 s each on 4 vCPUs (AMD EPYC, Intel Xeon).", "r²SCAN relaxation, 128 runs (161 atoms): 112 to 794 s each on 16 vCPUs (AMD EPYC, Intel Xeon).", "HSE06 single point, 4 runs (161 atoms): 350 to 705 s each on 16 vCPUs (AMD EPYC, Intel Xeon)."]}